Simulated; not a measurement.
{"formula": "Pa2MgSb2N2", "space_group": "C2/m", "property": "relaxed structure and formation energy", "method": {"name": "r²SCAN", "program": "dft", "known_error": "On compounds of Pa to Cm in our tests, with or without rVV10, it missed over 50 measured formation enthalpies by 0.07 to 0.08 eV per atom and 147 volumes by 2.2% on average. Its competing phases and elements may have used any of our builds. Put on one zero, their energies agreed within 0.13 meV per atom in nine of ten, but about one magnetic run in fifty ended in another state."}, "notes": ["A learned potential took the relaxation's first steps, and DFT finished it. No distortion of lower symmetry was looked for, except any that an order of spins or orbitals brings, so the crystal may be unstable against one.", "The values with spin–orbit coupling rest on a further run, with no atom moved. All the others leave it out. With Pa to Cm we haven't tested the coupling's effect on the formation energy against measurement, and it can differ much between functionals and between programs.", "The hull is built from a list of measured and predicted phases of these elements, in the same method. Most of those were relaxed by a learned potential and then loosely by DFT, which in a few left the potential's cell as it was.", "In our tests the cohesive energies of Th to Cm missed by up to 1 eV per atom.", "Our list of phases has no other structure of this formula, so none was compared.", "Few compounds of Pa have been made, so a missing competing phase is likelier than usual.", "Protactinium has no stable isotope, so this crystal is radioactive.", "Its two gaps alone don't show whether spin–orbit coupling has inverted the bands."], "caution": "Some of these results are doubtful; see the notes after them.", "values": {"formation_energy_eV_per_atom": -1.313, "energy_above_hull_meV_per_atom": 39, "cohesive_energy_eV_per_atom": 5.47, "band_gap_eV": 0.22, "gap_is_direct": true, "least_direct_gap_eV": 0.22, "density_g_per_cm3": 8.84, "volume_Å3_per_atom": 20.33, "magnetic_order": "none", "formation_energy_with_spin_orbit_eV_per_atom": -1.336, "band_gap_with_spin_orbit_eV": 0.14, "least_direct_gap_with_spin_orbit_eV": 0.14, "dimensions_of_bonding": 3, "is_polar": false, "nearest_neighbours_Å": {"Mg–N": 2.14, "Pa–N": 2.24, "Mg–Sb": 2.97}, "neighbours": {"Pa": "3 N (1 at 2.24 and 2 at 2.25 Å), 5 Sb (1 at 3.26, 2 at 3.31 and 2 at 3.34 Å), 3 Mg (1 at 3.50 and 2 at 3.57 Å) and 2 Pa at 3.55 Å", "Mg": "2 N at 2.14 Å (180° apart), 4 Sb at 2.97 Å and 6 Pa (2 at 3.50 and 4 at 3.57 Å)", "Sb": "2 Mg at 2.97 Å, 5 Pa (1 at 3.26, 2 at 3.31 and 2 at 3.34 Å) and 1 Sb at 3.46 Å", "N": "1 Mg at 2.14 Å and 3 Pa (1 at 2.24 and 2 at 2.25 Å)"}, "shortest_distances_of_other_pairs_Å": {"Mg–Mg": 3.94}, "lowest_mixture_of_other_formulas": [{"formula": "Pa2SbN2", "space_group": "I4/mmm", "share_of_atoms": 0.714, "formation_energy_eV_per_atom": -1.72, "structure_is_by_analogy": true}, {"formula": "Mg3Sb2", "space_group": "Ia-3", "share_of_atoms": 0.238, "formation_energy_eV_per_atom": -0.517, "structure_is_from": "the Materials Project"}, {"formula": "Sb", "share_of_atoms": 0.048}], "energy_above_that_mixture_meV_per_atom": 39}, "structure": {"cell": {"a": 11.583, "b": 3.939, "c": 7.416, "beta": 122.72}, "sites": [["Pa", "4i", 0.1946, 0, 0.7683], ["Mg", "2a", 0, 0, 0], ["Sb", "4i", 0.4305, 0, 0.6561], ["N", "4i", 0.2074, 0, 0.08]], "relaxed_in": "r²SCAN", "before_relaxation": {"source": "a calculated one from the Alexandria database", "space_group": "C2/m", "cell": {"a": 11.621, "b": 3.954, "c": 7.456, "beta": 123.04}, "sites": [["Pa", "4i", 0.1949, 0, 0.7687], ["Mg", "2a", 0, 0, 0], ["Sb", "4i", 0.4299, 0, 0.6543], ["N", "4i", 0.2079, 0, 0.0801]]}}, "notes_on_the_results": {"notes": ["With a gap as narrow as this crystal's, r²SCAN can put the wrong valley lowest, as it does in Ge.", "Through its 3 N, Pa shares edges with 2 Pa, and corners with 2 Pa (Pa–N–Pa 122°). That count leaves out Mg and Sb.", "The formation energy is relative to tetragonal Pa, hcp Mg, rhombohedral Sb and N₂ molecules.", "The Mg₃Sb₂ in the mixture lies 21 meV per atom below its usual form, which is in space group P-3m1 (COD 1539534).", "No moments survive from a start with parallel spins.", "The band gap is direct, at Γ.", "In r²SCAN, a gap as narrow as this crystal's is often half the real one, or less."]}, "run_times": {"relaxation_and_ground_state": ["The learned potential PET-MAD, first guess at the structure, which DFT may not use (7 atoms): 21 s on 4 vCPUs (Intel Xeon).", "r²SCAN single point, 6 runs (7 atoms): from 6 s (108 k-points, light settings) to 25 s (360 k-points) on 4 vCPUs (Intel Xeon), summing to 89 s.", "r²SCAN relaxation (7 atoms, 288 k-points, 8 steps): 21 s on 16 vCPUs (Intel Xeon).", "r²SCAN single point with band energies (7 atoms, 192 k-points, bands at 270 k-points): 9 s on 16 vCPUs (Intel Xeon).", "r²SCAN single point with band energies (7 atoms, 192 k-points, bands at 11 k-points): 17 s on 4 vCPUs (Intel Xeon).", "r²SCAN+SOC single point with band energies, 2 runs (7 atoms, 108 k-points): 12 s (bands at 10 k-points) and 19 s (with a search for the band edges over many further k-points) on 16 vCPUs (Intel Xeon).", "Together these used 25 vCPU-minutes."]}}